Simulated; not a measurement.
{"formula": "C13H14BrNO", "space_group": "P-1", "property": "spin–orbit splittings at the band edges", "method": {"name": "r²SCAN with spin–orbit coupling", "program": "dft", "known_error": "In our tests on 11 semiconductors with no atom heavier than tellurium, r²SCAN's split-off energies were typically 5% under the measured ones (in Carrier and Wei, arXiv:cond-mat/0403409), while its gaps are usually too narrow, and its spin splittings have had only one test against measurement (Sakano et al., arXiv:1205.3005)."}, "notes": ["The bands, and so the gap, were made self-consistent with spin–orbit coupling, with no atom moved.", "The crystal has an inversion, which with time reversal keeps every level twofold, so no band's spins are split.", "Coordinates of k are in the reciprocal axes of the conventional cell.", "The remaining notes are on the crystal's structure and ground state.", "In a crystal of molecules, the gap in r²SCAN+rVV10 was typically 35 to 45% narrower than by G₀W₀ in our tests."], "values": {"r²SCAN_gap_without_the_coupling_eV": 2.81, "r²SCAN_gap_with_the_coupling_eV": 2.81, "valence_top_at": "near k = (0.25, −0.33, 0.25)", "conduction_bottom_at": "near k = (0.04, 0.21, −0.33)", "valence_spin_splitting_meV": 0, "valence_spin_splitting_coefficient_α_eV_Å": 0, "conduction_spin_splitting_meV": 0, "conduction_spin_splitting_coefficient_α_eV_Å": 0}, "structure": {"cell": {"a": 6.832, "b": 7.397, "c": 12.062, "alpha": 99.2, "beta": 99.67, "gamma": 103.11}, "sites": [["C", "2i", 0.044, 0.2102, 0.2931], ["C", "2i", 0.0733, 0.7621, 0.8188], ["C", "2i", 0.1776, 0.0761, 0.268], ["C", "2i", 0.2348, 0.2247, 0.0984], ["C", "2i", 0.259, 0.3112, 0.9106], ["C", "2i", 0.2536, 0.285, 0.7015], ["C", "2i", 0.3321, 0.1601, 0.2006], ["C", "2i", 0.3261, 0.6806, 0.2644], ["C", "2i", 0.3362, 0.2446, 0.0079], ["C", "2i", 0.3454, 0.2743, 0.6073], ["C", "2i", 0.3671, 0.306, 0.8128], ["C", "2i", 0.4218, 0.6763, 0.1716], ["C", "2i", 0.4447, 0.7091, 0.3739], ["H", "2i", 0.0073, 0.3226, 0.0289], ["H", "2i", 0.0667, 0.8471, 0.6574], ["H", "2i", 0.0812, 0.9395, 0.2171], ["H", "2i", 0.0903, 0.2744, 0.6883], ["H", "2i", 0.1381, 0.6401, 0.8057], ["H", "2i", 0.1401, 0.347, 0.3442], ["H", "2i", 0.2007, 0.8887, 0.8573], ["H", "2i", 0.1613, 0.6609, 0.2488], ["H", "2i", 0.2586, 0.0488, 0.3472], ["H", "2i", 0.2552, 0.2547, 0.5214], ["H", "2i", 0.3272, 0.6513, 0.0861], ["H", "2i", 0.4186, 0.0602, 0.1726], ["H", "2i", 0.4457, 0.2857, 0.2557], ["H", "2i", 0.4775, 0.2007, 0.0131], ["O", "2i", 0.0975, 0.3686, 0.8997], ["N", "2i", 0.0567, 0.2681, 0.0981], ["Br", "2i", 0.3131, 0.725, 0.5011]], "relaxed_in": "r²SCAN+rVV10", "starting_structure": "a measured one from the Crystallography Open Database"}, "ground_state": {"method": "r²SCAN+rVV10", "program": "dft", "energy_above_hull_meV_per_atom": 197, "magnetic_order": "none"}, "notes_on_the_results": {"notes": ["Without the coupling, neither edge is a threefold level that lies clear of the other bands, so no split-off energy is given."]}, "run_times": {"this_property": ["r²SCAN single point, 2 runs (60 atoms): 11 s (18 k-points) and 24 s (84 k-points) on 16 vCPUs (Intel Xeon).", "r²SCAN single point with band energies, 3 runs (60 atoms, 18 k-points): from 19 s (bands at 54 k-points) to 57 s (bands at 81 k-points) on 16 vCPUs (Intel Xeon), summing to 95 s.", "r²SCAN+SOC single point with band energies (60 atoms, 18 k-points, with a search for the band edges over many further k-points): 26 s on 16 vCPUs (Intel Xeon).", "Together these used 42 vCPU-minutes."]}}